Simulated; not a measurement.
{"formula": "NbP2NCl12", "space_group": "C2/c", "property": "refractive index and optical absorption", "method": {"name": "r²SCAN+rVV10 by independent particles, moved to HSE06's gap, without excitons, local fields, phonons or spin–orbit coupling", "program": "dft", "known_error": "In our tests on three crystals of molecules or rare-gas atoms the refractive index was 6 to 9% too high, partly because their relaxed cells are denser than the measured ones."}, "notes": ["The onsets rest on HSE06's gap, which is too narrow in such crystals, and leave out excitons, which lower a real edge and so take back much of that error, or reverse it. In our two tests, that gap lay 0.3 and 0.4 eV above the measured edge of absorption.", "The remaining notes are on the crystal's structure and ground state.", "In a crystal of molecules, the gap in r²SCAN+rVV10 was typically 35 to 45% narrower than by G₀W₀ in our tests."], "values": {"refractive_index_at_long_wavelengths": 1.9, "electronic_permittivity": 3.6, "refractive_index_at_589_nm": 1.97, "refractive_index_at_589_nm_by_polarisation": {"perpendicular to the bc plane": 1.95, "along b": 1.98, "along c": 1.99}, "birefringence_at_long_wavelengths": 0.026, "birefringence_at_589_nm": 0.032, "abbe_number": 15, "onset_of_direct_absorption_at_1_per_μm_eV": 3.69, "onset_above_band_gap_eV": 0.11, "onset_of_direct_absorption_at_10_per_μm_eV": 3.97, "direct_absorption_at_589_nm_per_μm": 0, "efficiency_of_an_ideal_solar_cell_0.5_μm_thick_by_direct_absorption_percent": 0.6}, "structure": {"cell": {"a": 13.358, "b": 8.495, "c": 14.874, "beta": 104.5}, "sites": [["Nb", "4a", 0, 0, 0], ["P", "8f", 0.1135, 0.4219, 0.2712], ["N", "4e", 0, 0.363, 0.25], ["Cl", "8f", 0.0408, 0.2715, 0.5067], ["Cl", "8f", 0.0734, 0.0184, 0.1615], ["Cl", "8f", 0.1322, 0.3647, 0.826], ["Cl", "8f", 0.1631, 0.0612, 0.9723], ["Cl", "8f", 0.1679, 0.428, 0.1598], ["Cl", "8f", 0.2047, 0.2791, 0.358]], "relaxed_in": "r²SCAN+rVV10", "starting_structure": "a measured one from the Crystallography Open Database"}, "ground_state": {"method": "r²SCAN+rVV10", "program": "dft", "energy_above_hull_meV_per_atom": 0, "magnetic_order": "none"}, "notes_on_the_results": {"notes": ["Every transition is moved up by 0.85 eV, which makes the least direct gap 3.62 eV, as in HSE06. The band gap in HSE06 is 3.58 eV, and without phonons nothing is absorbed between the two.", "The transition across r²SCAN+rVV10's least direct gap, at Γ, is forbidden or nearly so: its Kane energy 2|p|²/m is under 0.01 eV. The first transition at that point whose mean Kane energy is 1 eV or more lies 0.44 eV higher.", "Some polarisation reaches 1 per μm at 3.68 eV, and at 3.76 eV all of them do, a spread of 0.08 eV. The first polarisation lies at 12° from c and the last along b, 90° apart.", "Up to 11 eV, the mean ε₂, smoothed by 0.1 eV, has peaks of 7.9 at 4.3 eV, 0.99 at 5.5 eV, 4.2 at 7.1 eV and 4.4 at 8.3 eV."]}, "run_times": {"this_property": ["HSE06 single point with band energies (32 atoms, 15 k-points, bands at 7 k-points): 62 s on 32 vCPUs (Intel Xeon).", "r²SCAN+rVV10 single point with independent-particle optics (32 atoms, 24 k-points, 12-point k-mesh for the optics, 270 bands, k·p interpolation between the k-points): 22 s on 16 vCPUs (AMD EPYC).", "r²SCAN+rVV10 single point with independent-particle optics (32 atoms, 24 k-points, 1 k-point for the optics, 75 empty bands): 58 s on 16 vCPUs (Intel Xeon).", "Together these used 54 vCPU-minutes."]}}